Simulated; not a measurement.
{"formula": "SrPdGe2Si", "space_group": "I4mm", "property": "surface energy and work function", "of": {"face": "(1 0 1)", "terminations": ["half a plane of Sr, with Ge at 1.00 Å beneath it as cut", "half a plane of Sr, with Ge at 1.04 Å and Si at 1.61 Å beneath it as cut"]}, "method": {"name": "r²SCAN on a slab", "program": "dft", "known_error": "In our r²SCAN tests, work functions were 0.2 eV too low on average and up to 0.7 (37 faces of 16 crystals), and five elements' mean surface energies within 21% of measurement; compounds' are untested."}, "notes": ["The surface stress is rough: in our test on one face of a metal, it went from 0.8 to 1.9 N/m with the mesh and the thickness.", "The cut leaves half of one plane on each side, and a face that ends in a whole plane can have very different values.", "The slab's two sides differ, so its energy and stress are their means, and any pair of numbers is in the order of the terminations.", "The slab is bare and stoichiometric. A learned potential (PET-OMat) chose its cut and starting positions, from which r²SCAN relaxed it, with its middle held. A reconstruction may have been missed, and no other thickness was tried."], "structure": {"cell": {"a": 4.436, "c": 10.106}, "sites": [["Sr", "2a", 0, 0, 0], ["Pd", "2a", 0, 0, 0.3657], ["Ge", "4b", 0, 0.5, 0.245], ["Si", "2a", 0, 0, 0.6043]], "relaxed_in": "r²SCAN", "starting_structure": "a calculated one from the Open Quantum Materials Database", "slab": {"atoms": 40, "thickness_A": 16.2, "surface_cell": {"a": 5.95, "b": 8.64, "gamma": 107.8}}}, "values": {"mean_surface_energy_J_per_m2": 0.92, "work_function_eV": [2.71, 2.79], "mean_tensile_surface_stress_averaged_over_directions_N_per_m": 1.1, "outer_atoms_move_out_from_slab_middle_A": [{"Sr": -0.25}, {"Sr": -0.26}]}, "ground_state": {"method": "r²SCAN", "program": "dft", "energy_above_hull_meV_per_atom": 13, "magnetic_order": "none"}, "notes_on_the_results": {"notes": ["The cut breaks 16.3 Sr–Ge (3.32 to 3.40 Å), 8.2 Sr–Pd (3.42 Å), 8.2 Sr–Si (3.31 Å), 4.1 Ge–Si (2.63 Å) and 4.1 Pd–Ge (2.53 Å) bonds per nm², for the two new faces together.", "Another cut of this face gives 0.96 J/m², as the mean of its two sides."]}, "run_times": {"this_property": ["The learned potential PET-OMat, first guess at the structure, which DFT may not use (5 atoms): 8 s on 4 vCPUs (AMD EPYC).", "The learned potential PET-OMat, screening and relaxations of candidate slabs, 3 runs (at most 112 atoms): from 23 s (1 face) to 3.1 min (12 faces) on 16 vCPUs, summing to 4.0 min.", "r²SCAN relaxation in a fixed cell, 5 runs (cell with vacuum): from 36 s (15 atoms, 81 k-points, 5 steps) to 2.5 min (40 atoms, 35 k-points, 5 steps) on 16 vCPUs (Intel Xeon), summing to 8.1 min.", "r²SCAN single point, 6 runs: from 32 s (10 atoms, 1,183 k-points) to 2.9 min (40 atoms, 70 k-points, cell with vacuum) on 16 vCPUs (Intel Xeon), summing to 10 min.", "r²SCAN single point, 4 runs: from 25 s (5 atoms, 13×13×13 k-mesh) to 1.8 min (5 atoms, 2,704 k-points) on 4 vCPUs (Intel Xeon), summing to 4.3 min.", "Together these used 6.3 vCPU-hours.", "These runs were for 5 cuts of its faces together."]}}